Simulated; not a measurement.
{"formula": "Sr4Ti5Si4O22", "space_group": "C2/m", "property": "electronic permittivity and Born charges", "method": {"name": "HSE06 perturbation theory, with the ions held, on the structure from r²SCAN", "program": "dft", "known_error": "In our tests of HSE06 on 19 crystals without moments, the electronic permittivity was typically 2% from the measured one, and at worst 35% too low."}, "notes": ["The indices and the reflectance, at normal incidence, hold well below the gap and above the vibrations, and the polarisability is by Clausius and Mossotti's relation. A single permittivity is a mean over directions, and the single index and the reflectance follow from the mean electronic permittivity. The principal indices are listed lowest first, and the birefringence is their spread.", "Tensors have x along a and y in the plane of a and b, and a Born tensor is that of the atom at its site's listed position, with a row for each direction of the field. An element's sites are numbered in the structure's order.", "The structure's stability wasn't tested in HSE06.", "The remaining notes are on the crystal's structure and ground state.", "The gap in r²SCAN is typically 20 to 30% too narrow, by our tests."], "values": {"electronic_permittivity": 3.71, "refractive_index": 1.93, "principal_refractive_indices": [1.859, 1.906, 2.014], "birefringence": 0.154, "reflectance_below_the_gap": 0.1, "electronic_polarisability_Å3_per_formula_unit": 48.3, "electronic_permittivity_tensor": [[3.6, 0, -0.06], [0, 4.05, 0], [-0.06, 0, 3.48]], "born_charges_e": [{"site": "Sr1", "mean": 2.61, "tensor": [[2.74, 0, 0.09], [0, 2.28, 0], [-0.09, 0, 2.82]]}, {"site": "Sr2", "mean": 2.56, "tensor": [[2.44, 0, -0.08], [0, 2.38, 0], [0.1, 0, 2.85]]}, {"site": "Ti1", "mean": 5.6, "tensor": [[5.1, 0, -0.57], [0, 5.79, 0], [-0.74, 0, 5.92]]}, {"site": "Ti2", "mean": 5.2, "tensor": [[4.36, 0, -0.17], [0, 6.69, 0], [-0.03, 0, 4.53]]}, {"site": "Ti3", "mean": 4.99, "tensor": [[5.31, 0, 0.01], [0, 6.88, 0], [-0.01, 0, 2.79]]}, {"site": "Si1", "mean": 3.92, "tensor": [[3.88, 0, -0.24], [0, 3.43, 0], [-0.48, 0, 4.46]]}, {"site": "Si2", "mean": 3.61, "tensor": [[3.5, 0, 0.13], [0, 3.91, 0], [0.38, 0, 3.41]]}, {"site": "O1", "mean": -2.4, "tensor": [[-2.53, 0, 1.57], [0, -1.4, 0], [1.68, 0, -3.25]]}, {"site": "O2", "mean": -2.88, "tensor": [[-4.73, 0, 0.03], [0, -3.06, 0], [0.01, 0, -0.85]]}, {"site": "O3", "mean": -2.19, "tensor": [[-2.78, 0, -1.13], [0, -1.51, 0], [-1.11, 0, -2.27]]}, {"site": "O4", "mean": -1.92, "tensor": [[-1.85, 0, 0.32], [0, -1.48, 0], [0.28, 0, -2.43]]}, {"site": "O5", "mean": -2.44, "tensor": [[-2.78, 0, 0.04], [0, -3.45, 0], [0.02, 0, -1.09]]}, {"site": "O6", "mean": -2.19, "tensor": [[-1.45, -0.02, 0.13], [0.01, -2.0, 0.52], [0.1, 0.54, -3.12]]}, {"site": "O7", "mean": -2.29, "tensor": [[-2.04, -0.86, -0.26], [-0.96, -3.04, -0.31], [-0.28, -0.27, -1.78]]}, {"site": "O8", "mean": -2.46, "tensor": [[-1.57, -0.24, -0.02], [-0.37, -3.75, 0], [-0.01, 0.01, -2.07]]}]}, "structure": {"cell": {"a": 13.962, "b": 5.631, "c": 11.887, "beta": 114.35}, "sites": [["Sr", "4i", 0.265, 0, 0.233], ["Sr", "4i", 0.4538, 0, 0.7604], ["Ti", "2a", 0, 0, 0], ["Ti", "4h", 0, 0.2574, 0.5], ["Ti", "4i", 0.2265, 0, 0.4995], ["Si", "4i", 0.0943, 0, 0.7701], ["Si", "4i", 0.3427, 0, 0.9534], ["O", "4i", 0.0302, 0, 0.8563], ["O", "4i", 0.0951, 0, 0.5004], ["O", "4i", 0.2215, 0, 0.8449], ["O", "4i", 0.3534, 0, 0.0905], ["O", "4i", 0.4075, 0, 0.5006], ["O", "8j", 0.0635, 0.2348, 0.6819], ["O", "8j", 0.1055, 0.2604, 0.0814], ["O", "8j", 0.2083, 0.2499, 0.3819]], "relaxed_in": "r²SCAN", "starting_structure": "a measured one from the Crystallography Open Database"}, "ground_state": {"method": "r²SCAN", "program": "dft", "energy_above_hull_meV_per_atom": 0, "magnetic_order": "none"}, "run_times": {"this_property": ["HSE06 single point (35 atoms, 15 k-points): 41 s on 16 vCPUs (Intel Xeon).", "HSE06 DFPT permittivity and Born charges with their ground state (35 atoms, 15 k-points): 12 min on 32 vCPUs (AMD EPYC).", "Together these used 6.3 vCPU-hours."]}}